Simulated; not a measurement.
{"formula": "Cs2AgBiBr6", "space_group": "Fm-3m", "property": "the optical frequencies, with the atoms that move in each", "method": {"name": "lattice dynamics at Γ, starting from the crystal as relaxed in rVV10", "program": "VASP 6.6.1", "run_in": "rVV10", "as_run": ["VASP calculated the vibrations at Γ from displacements in rVV10, for the relaxed crystal."], "in_general": "The harmonic frequencies at the zone centre of the primitive cell are calculated in the ground state's own method and magnetic order, for a metal or an insulator. They leave out the longitudinal shift, anharmonicity and the rest of the zone, so they can't show that a crystal is stable. Against 15 or more crystals' measurements, r²SCAN's and HSE06's highest frequency was typically 2 or 3% off, more if soft. Our DFT code gives the force constants, or VASP the forces on displaced atoms, from which our own scripts take them. The scripts impose the crystal's symmetry and the acoustic sum rule, and find the modes."}, "notes": ["VASP calculated the vibrations at Γ from displacements in rVV10, for the relaxed crystal."], "caution": "Some of these results are doubtful; see the notes after them.", "values": {"lowest_optical_vibration_at_Γ_in_cm⁻¹": -26, "highest_vibration_at_Γ_without_the_longitudinal_shift_in_cm⁻¹": 175}, "structure": {"cell": {"a": 11.375}, "sites": [["Cs", "8c", 0.25, 0.25, 0.25], ["Ag", "4a", 0, 0, 0], ["Bi", "4b", 0.5, 0.5, 0.5], ["Br", "24e", 0.2467, 0, 0]], "relaxed_in": "rVV10", "starting_structure": "a calculated one from the Materials Project"}, "notes_on_the_results": {"notes": ["Optical vibrations at Γ in cm⁻¹, each with the element that has the largest share of its kinetic energy: 26i (×3, 100% Br), 34 (×3, 99% Cs), 35 (×3, 69% Cs), 36 (×3, 100% Br), 47 (×3, 68% Br), 65 (×3, 99% Br), 101 (×3, 59% Ag), 135 (×2, 100% Br), 147 (×3, 74% Br), 175 (100% Br). In a polar crystal these are the transverse frequencies.", "An imaginary frequency means that in rVV10 the crystal would distort along that vibration. Moving the atoms along the vibration at 26i cm⁻¹ would lower the space group to I4/m, R-3 or C2/m, or further, depending on how its components are combined.", "With an imaginary vibration, no element's frequency in step with its copies is given, nor the root mean square of all."], "on_the_method": {"caveats": ["An imaginary frequency means that in rVV10 the crystal would distort along that vibration."]}}, "run_times": {"this_calculation": ["VASP, rVV10 forces in one displaced cell for Γ phonons, 6 runs (10 atoms, 4×4×4 k-mesh): 1.9 to 3.0 min each on 16 vCPUs, summing to 14 min."]}}